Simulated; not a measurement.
{"formula": "Ti5IrZn4", "space_group": "P4/mmm", "property": "optical response and colour of a metal", "method": {"name": "r²SCAN", "program": "dft", "known_error": "In our tests on 21 metals, its reflectance near 633 nm missed the measured one by 4 percentage points in the median, but by 19 to 28 in copper, TiN and AuAl₂, and in an earlier test by 38 in VN."}, "notes": ["The spectrum is that of independent particles, without local fields or spin–orbit coupling. The free electrons' damping isn't calculated, but taken as 0.1 eV. The transitions between bands are smeared by 0.1 eV, and their lifetimes, which would smooth peaks and dips, are left out.", "A reflectance is a flat surface's at normal incidence, and the colour is that of its mirror reflection in daylight. They and ε are means over polarisations. The film is free-standing and has that mean ε, and the sunlight is AM1.5G. The sphere is far smaller than the wavelength, and a value for a range is a mean over photon energy.", "The lowest plasmon is taken as the first energy at which ε₁ rises through zero with an ε₂ under 2, or under 5 if that zero is sharp. The strongest peak of energy loss can lie far higher. Over 8 eV ε₁ often grazes zero, so the plasmon can be many eV wide, and another zero could have counted. Its energy hasn't been tested against measurement."], "structure": {"cell": {"a": 3.119, "c": 15.543}, "sites": [["Ti", "1a", 0, 0, 0], ["Ti", "2g", 0, 0, 0.2009], ["Ti", "2g", 0, 0, 0.4019], ["Ir", "1d", 0.5, 0.5, 0.5], ["Zn", "2h", 0.5, 0.5, 0.1001], ["Zn", "2h", 0.5, 0.5, 0.3005]], "relaxed_in": "r²SCAN", "starting_structure": "a calculated one from the Alexandria database"}, "values": {"unscreened_plasma_energy_of_free_electrons_eV": 2.63, "least_unscreened_plasma_energy_over_polarisations_eV": 1.25, "polarisation_of_plasmon_and_onset": "across c", "lowest_plasmon_eV": 15.18, "interband_onset_eV": null, "reflectance_percent": {"450 nm": 49, "550 nm": 52, "633 nm": 57, "650 nm": 57}, "permittivity_at_633_nm": {"ε1": -1.4, "ε2": 23}, "interband_ε2": {"0.5 eV": 50, "0.75 eV": 37, "1 eV": 29, "1.25 eV": 28, "1.5 eV": 30, "2 eV": 22, "3 eV": 12, "5 eV": 6.3}, "plasmonic_quality_−ε1/ε2_at_633_nm": 0.06, "colour_CIELAB": {"L*": 78, "a*": 2, "b*": 4, "C*": 5}, "sunlight_absorbed_by_an_opaque_piece_percent": 45, "daylight_through_a_10_nm_film_percent": 24, "width_of_hyperbolic_range_eV": 0.0, "absorption_of_a_small_sphere_in_water_um2_per_um3": {"400 to 700 nm": 16, "700 to 1350 nm": 4.5}, "mean_interband_ε2_from_800_to_2500_nm": 33}, "ground_state": {"method": "r²SCAN", "program": "dft", "energy_above_hull_meV_per_atom": 60, "magnetic_order": "none"}, "notes_on_the_results": {"notes": ["The free electrons' plasma energy is 2.63 eV (3.1 across c and 1.2 along c). The plasmon is given for light polarised across c, where the crystal conducts best. That polarisation's ε₁ first rises through zero at 0.92 eV, but with an ε₂ of 28 that is too damped to count as a plasmon. The lowest zero that is sharp, or has little loss, is the plasmon at 15.18 eV.", "Up to 8 eV, the mean ε₂ of the transitions between bands has local peaks of 9.7 at 5.4 eV and 14 at 7.0 eV. For light polarised across c, the ε₂ of the transitions between bands is already over 1 at 0.3 eV, the lowest energy that is looked at, so no onset is given. A clear window, in which it stays under 1 just above the plasmon, is looked for only where the plasmon lies under 5 eV.", "Between 0.5 and 5 eV, a small sphere of it in water absorbs with its most prominent peak at 4.84 eV, where its cross-section for each volume is 62 μm² per μm³ and ε is −0.42 + 6.7i for the polarisation that absorbs most. The sphere's plasmon needs ε₁ near −3.5 and a small ε₂.", "From 5.45 eV to 6.31 eV, ε₁ is negative for one polarisation and positive for another, and that is the widest of several such stretches. But to count as hyperbolic it has to be larger in size than ε₂ in both, and no such range is 0.05 eV wide. Within that stretch it comes nearest at 5.56 eV, where ε is 0.81 + 8.8i across c and −0.91 + 10i along c."]}, "run_times": {"this_property": ["r²SCAN single point with independent-particle optics (10 atoms, 392 k-points, 142 bands, k·p interpolation between the k-points): 76 s on 4 vCPUs (AMD EPYC)."]}}